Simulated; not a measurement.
{"formula": "Sr3Al2As4", "space_group": "C2/c", "property": "point defect", "of": {"defect": "interstitial As"}, "method": {"name": "r²SCAN+rVV10 supercell at one k-point, searched from several starting structures in PBEsol, corrected for its size, and set against HSE06's band edges", "program": "VASP 6.6.1, with our DFT code for the band edges and the permittivity, and pydefect 0.10.1 for the correction", "known_error": "This sort of defect wasn't checked systematically, but donors' levels deeper than 0.1 eV were 0.4 eV from measured ones on average, and anion vacancies' 0.6 eV, and localised holes were up to 0.8 eV too deep; formation energies were 0.5 eV off for Schottky and Frenkel pairs, nearly all in halides, and a like calculation of neutral oxygen vacancies was 0.8 eV off."}, "notes": ["The remaining notes are on the crystal's structure and ground state.", "The gap in r²SCAN+rVV10 is typically 20 to 30% too narrow, by our tests."], "caution": "Some of these results are doubtful; see the notes after them.", "structure": {"cell": {"a": 13.5, "b": 10.442, "c": 6.806, "beta": 90.48}, "sites": [["Sr", "4e", 0, 0.0982, 0.25], ["Sr", "8f", 0.1221, 0.3704, 0.5381], ["Al", "8f", 0.205, 0.1234, 0.9189], ["As", "8f", 0.116, 0.3245, 0.0245], ["As", "8f", 0.159, 0.0822, 0.5741]], "relaxed_in": "r²SCAN+rVV10", "starting_structure": "a calculated one from the Materials Project"}, "values": {"host_band_gap_eV": 1.78, "stable_charges": [1, 0, -1], "transition_levels": [{"charges": "+1/0", "above_valence_band_eV": null, "below_conduction_band_eV": null}, {"charges": "0/-1", "above_valence_band_eV": 0.74, "below_conduction_band_eV": 1.03, "kind": "hole localised at the defect"}], "formation_energy_with_fermi_level_at_valence_band_top_eV": {"+1": 0.94, "0": 1.17, "-1": 1.91}, "formation_energy_with_fermi_level_in_mid_gap_eV": 1.02, "growth_for_these_energies": {"favours_the_defect": "most", "chemical_potentials_from_elements_at_0_K_eV": {"As": -0.12}, "in_equilibrium_with": ["solid AlAs from the Materials Project", "solid SrAs₃ from the Materials Project"]}, "opposite_growth": {"chemical_potentials_from_elements_at_0_K_eV": {"As": -1.59}, "in_equilibrium_with": ["elemental Al", "solid Sr₃AlAs₃ from the Materials Project"], "adds_to_formation_energy_eV": 1.47}, "unpaired_electrons": {"+1": 0, "0": 1, "-1": 0}}, "ground_state": {"method": "r²SCAN+rVV10", "program": "our DFT code", "energy_above_hull_meV_per_atom": 0, "magnetic_order": "none"}, "notes_on_the_results": {"notes": ["Charges from +1 to −3 were calculated, in a supercell of 54 atoms whose images lie 10.4 Å apart. There, at one mean-value k-point, away from Γ, VASP relaxed a range of defect structures with PBEsol, and then, with r²SCAN+rVV10, the best at each charge that the defect held. A relaxation stops, often at its first step in the second functional, once it is predicted to gain under 4 meV more in the first or 8 meV in the second, and that gain is counted. One that runs out of steps may have up to 50 meV left. The size correction (after Kumagai and Oba) uses a static permittivity of 13.6 to 17.4 by axis.", "Aligned by the mean electrostatic potential, HSE06's valence-band top lies 0.19 eV below r²SCAN+rVV10's, and its conduction-band bottom 0.12 eV above r²SCAN+rVV10's, whose gap is 1.46 eV with the supercell's settings. Unless it is said below, a deep level stays put while those edges move, so its depth changes by that edge's shift.", "The level (+1/0) isn't settled, since if the localised hole comes out too deep, it comes out too near the valence band. The crossing (+1/−1) doesn't depend on that, and lies 0.49 eV above the valence-band top. At the level (0/−1) the hole is localised on and around one As (one with 5 Sr neighbours). Its energy is taken from the orbital that it empties, in the distorted cell with that orbital filled, since r²SCAN would spread it out, and moves with the valence-band top from r²SCAN to HSE06. In our tests holes that spread this far over their neighbours came out 0.2 to 0.3 eV too deep in a cell of the usual size.", "At a charge of −1, it has 2 As at 2.68 to 2.75 Å and 5 Sr at 2.86 to 3.24 Å. At a charge of +1, it has 2 As at 2.52 to 2.56 Å and 1 Sr at 2.96 Å, and one Sr atom has moved 0.7 Å away from it. At a charge of 0 the defect has the localised hole. 26% of its orbital is on one As, with 40% in all on two more As nearby. The first As's 5 bonds to Sr, of 2.86 to 3.24 Å, change by between −0.03 and +0.13 Å.", "From its element at 0 K, whatever else that would form, it costs 0.12 eV less.", "The following capture's numbers are only for information, and aren't settled, since the carrier is loosely trapped, and in GaN such a one's emission came out 0.8 eV too low. At a charge of 0 the defect can capture an electron from the conduction-band bottom, which frees 1.03 eV. The atoms then move, and give 0.31 eV to phonons, so the emission peaks at 0.72 eV. Of that relaxation, 0.08 eV is the correction for the cell's size, mostly for the ions' polarisation beyond it. The motion and its forces are only those within the cell. By the forces that set off that motion, the phonons' mean energy is 26 meV, and so the Huang–Rhys factor is 12. That makes the band 0.21 eV wide at half its height in the cold, and 0.31 eV at 300 K. The two states' parabolas cross 0.42 eV up, which is the classical barrier to capture without light. Any error in HSE06's gap passes into these energies. Stiff modes rule the phonons' mean energy, so the Huang–Rhys factor is a lower bound. In our tests in GaN, this method's emission peaks were 0.15 to 0.9 eV too low.", "Its structures include those of a second search, for the crystal's doping limits, which chooses its own starting structures and charges. The best structure at a charge of −1 came from the search for a trapped hole, one of whose distortions stays when the hole is taken out. That search was then made again. Each of those new best structures, as PBEsol had it, was also relaxed at the charges beside its own, which gave no clearly lower state in which the defect holds its charge. Such a structure was kept in place of the first search's only if r²SCAN+rVV10 put it over 0.05 eV lower, both with and without the size correction and the band edges' moves.", "These numbers aren't settled, and are only for information. Counted from the valence-band top, the runs put the level (+1/0) at 0.23 eV.", "With the Fermi level at the valence-band top, the formation energy is 4.71 eV at a charge of −2 and 6.72 eV at −3. By these runs those charges are never stable, and in a larger cell the defect may not keep them.", "The charge 0 is stable by only 0.26 eV, which is within this method's error, so it may not be stable at all. Only its likeliest places were calculated, so a lower one may have been missed. Only the nearest neighbours are listed, so longer bonds may be left out."]}, "run_times": {"this_property": ["Our DFT code, r²SCAN single point (18 atoms, 24 k-points): 7 s on 4 vCPUs (AMD EPYC).", "Our DFT code, r²SCAN single point (18 atoms, 90 k-points): 14 s on 16 vCPUs (AMD EPYC).", "Our DFT code, r²SCAN single point with band energies (18 atoms, 24 k-points, bands at 64 k-points): 16 s on 16 vCPUs (AMD EPYC).", "Our DFT code, r²SCAN single point with band energies, 2 runs (18 atoms): 12 s (24 k-points, bands at 5 k-points) and 27 s (50 k-points, bands at 4 k-points) on 4 vCPUs (AMD EPYC).", "Our DFT code, HSE06 single point with band energies (18 atoms, 36 k-points, bands at 1 k-point): 2.2 min on 32 vCPUs (AMD EPYC).", "Our DFT code, r²SCAN DFPT Γ-point phonons, permittivity and Born charges with their ground state (18 atoms, 30 k-points, further k-points of its own for the field's response): 7.4 min on 16 vCPUs (Intel Xeon).", "pydefect, finite-size charge corrections, 44 runs: 1 to 6 s each on 4 vCPUs, summing to 1.9 min.", "A calculation may also rest on runs that weren't added for it.", "Its runs, timed or not, include those on the perfect crystal, and any on an element, but not those behind its hull of competing phases."]}}